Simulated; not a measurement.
{"material": "TiAl(101) on TaN-ended Ta₂N(11−21) (ε-Fe₂N structure)", "family": "metal films on ceramics with which they would react", "design": {"metal": "TiAl(101)", "substrate": "Ta2N(11-21):TaN"}, "interface": "TiAl(101) on TaN-ended Ta₂N(11−21) (ε-Fe₂N structure)", "metal_structure": "L1₀", "model": "A clean film on a clean face, at 0 K. It is strained to a common cell with at least six of its atoms to a layer, and never to a smaller one or a multiple of that, even where the two lattices match, so it usually meets the face at many different sites. The work of adhesion is the work to part them, or twice the metal's surface energy if that is less. The contact angle follows from it by the Young–Dupré equation.", "method": "r²SCAN+rVV10 with PAW at 450 eV, in the DFT code. The learned potential PET-MAD searched for the face's reconstruction and the film's placing, and DFT relaxed the lowest that it found, with the ceramic's lower half held and the film's outer layers rigid. There is no dipole correction. Each material's crystal and surface energy, and an insulator's band edges, were calculated once beforehand, and aren't among this design's timed runs.", "check_against_measurements": {"summary": "This method failed its check. On 45 pairs that would react, changes in the work of adhesion were 1.3 J/m² from those of liquid drops, mostly read at second hand, where 0.45 was allowed and predicting none gives 0.94. Under half of the large changes had the right sign. The drops' works were divided by 0.78, for temperature. A real drop lies on the products of its reaction, while this film lies on the unreacted crystal. The angle was not scored, and the height and any barrier are unchecked.", "properties": {}}, "known_limit": "The work to part is the strained film's, while the metal's surface energy is the unstrained one. The contact angle, the cap on the work of adhesion and any interface energy therefore mix the two, and may be biased where the strain changes the film's area by over 5%, as it does in this cell. The size of that bias wasn't calculated.", "warnings": ["This face's ending names its highest atoms, or an ionic crystal's highest cation, which needn't make up its whole outer plane.", "The film is perfectly ordered, and none of its elements is let gather at a face. Its contact angle is only formal."], "work_of_adhesion_J_per_m2": 3.71, "work_to_part_J_per_m2": 3.71, "work_to_part_before_sides_relax_J_per_m2": 4.38, "work_to_part_by_PET_MAD_J_per_m2": 3.35, "given_back_as_sides_relax_J_per_m2": {"film": 0.31, "ceramic": 0.35}, "contact_angle_degrees": 36, "metal_surface_energy_J_per_m2": 2.05, "ceramic_surface_energy_mean_of_both_faces_J_per_m2": 2.89, "first_layer_above_highest_ceramic_atom_angstrom": 2.22, "first_layer_to_nearest_ceramic_atom": {"Al–Ta": {"least_angstrom": 2.64, "mean_angstrom": 2.78, "film_atoms": 8, "film_atoms_near_the_least": 8, "near_means_within_angstrom": 0.35}, "Al–N": {"least_angstrom": 2.64, "mean_angstrom": 3.39, "film_atoms": 8, "film_atoms_near_the_least": 2, "near_means_within_angstrom": 0.35}, "Ti–Ta": {"least_angstrom": 2.67, "mean_angstrom": 2.8, "film_atoms": 8, "film_atoms_near_the_least": 8, "near_means_within_angstrom": 0.35}, "Ti–N": {"least_angstrom": 2.13, "mean_angstrom": 3.31, "film_atoms": 8, "film_atoms_near_the_least": 2, "near_means_within_angstrom": 0.35}}, "in_the_top_angstrom_of_a_cell_of_the_bare_face": "2 N and 6 Ta", "area_angstrom2": 102.1, "film_principal_strains": [-0.0152, -0.0636], "angle_as_laid_between_film_shortest_in_plane_bond_and_face_shortest_repeat_degrees": 19.3, "k_mesh": [3, 2, 1], "crystals": ["Ta₂N is indexed in P-31m, with a = 5.279 Å, c = 4.921 Å, as DFT relaxed it. It started from the Materials Project's entry mp-1079438, which PET-MAD relaxed first.", "TiAl is indexed in P4/mmm, with a = 2.806 Å, c = 4.057 Å, as DFT relaxed it. It started from the Materials Project's entry mp-1953, which PET-MAD relaxed first."], "structure_relaxed_by_PET_MAD": {"cell_angstrom": [[5.792, 7.075, 0.0], [-8.641, 7.075, 0.0], [0.0, 0.0, 28.448]], "elements": ["Ta", "Ta", "Ta", "Ta", "Ta", "Ta", "N", "N", "Ta", "Ta", "Ta", "Ta", "Ta", "Ta", "N", "N", "N", "N", "Ta", "Ta", "Ta", "Ta", "Ta", "Ta", "N", "N", "Ta", "Ta", "Ta", "Ta", "Ta", "Ta", "N", "N", "N", "N", "Ta", "Ta", "Ta", "Ta", "Ta", "Ta", "N", "N", "Ta", "Ta", "Ta", "Ta", "Ta", "Ta", "N", "N", "N", "N", "Ta", "Ta", "Ta", "Ta", "Ta", "Ta", "N", "N", "Ta", "Ta", "Ta", "Ta", "Ta", "Ta", "N", "N", "N", "N", "Ti", "Ti", "Ti", "Ti", "Ti", "Ti", "Ti", "Ti", "Al", "Al", "Al", "Al", "Al", "Al", "Al", "Al", "Ti", "Ti", "Ti", "Ti", "Ti", "Ti", "Ti", "Ti", "Al", "Al", "Al", "Al", "Al", "Al", "Al", "Al", "Ti", "Ti", "Ti", "Ti", "Ti", "Ti", "Ti", "Ti", "Al", "Al", "Al", "Al", "Al", "Al", "Al", "Al", "Ti", "Ti", "Ti", "Ti", "Ti", "Ti", "Ti", "Ti", "Al", "Al", "Al", "Al", "Al", "Al", "Al", "Al"], "positions_angstrom": [[-3.508, 2.967, 13.595], [-4.984, 10.002, 13.435], [0.342, 7.66, 13.518], [-6.935, 7.563, 13.5], [-1.62, 5.329, 13.744], [-3.111, 12.369, 13.67], [-1.018, 12.575, 13.33], [0.512, 5.548, 13.491], [-0.809, 10.484, 13.212], [0.689, 3.409, 13.342], [-4.667, 5.697, 13.435], [2.679, 5.683, 13.252], [-1.183, 1.048, 13.321], [-2.631, 8.061, 13.276], [-1.438, 3.196, 13.386], [-2.915, 10.227, 13.478], [0.738, 9.325, 12.281], [-6.522, 9.24, 12.254], [-1.108, 12.705, 11.245], [0.343, 5.66, 11.323], [-1.583, 3.314, 11.245], [-3.035, 10.351, 11.244], [2.262, 8.055, 11.289], [-4.957, 7.993, 11.275], [4.366, 8.248, 11.137], [-2.846, 8.221, 11.133], [-2.647, 6.099, 10.969], [4.563, 6.128, 10.943], [-0.734, 8.479, 10.909], [0.667, 1.417, 10.893], [1.207, 10.858, 10.888], [2.584, 3.75, 10.874], [0.778, 7.266, 9.936], [-6.455, 7.272, 9.918], [-1.161, 4.917, 9.926], [-2.617, 11.965, 9.913], [-1.609, 1.317, 8.951], [-3.033, 8.392, 8.951], [-4.964, 6.033, 8.95], [2.253, 6.033, 8.95], [-1.102, 10.75, 8.95], [0.323, 3.676, 8.95], [1.012, 10.988, 8.749], [2.437, 3.913, 8.749], [1.205, 8.873, 8.577], [-6.012, 8.873, 8.577], [-2.651, 4.19, 8.512], [-4.076, 11.264, 8.512], [-7.961, 6.535, 8.568], [-0.744, 6.535, 8.568], [-0.984, 2.823, 5.509], [-2.408, 9.898, 5.509], [2.747, 7.588, 7.636], [-4.47, 7.588, 7.636], [-4.964, 4.109, 6.603], [2.252, 4.109, 6.603], [-1.09, 8.774, 6.528], [0.334, 1.699, 6.528], [-3.001, 6.408, 6.634], [4.216, 6.408, 6.634], [-8.105, 6.657, 6.272], [-0.888, 6.657, 6.272], [-2.051, 11.605, 6.443], [-0.627, 4.531, 6.443], [-5.987, 6.898, 6.319], [1.23, 6.898, 6.319], [-2.623, 2.221, 6.433], [-4.047, 9.295, 6.433], [-4.52, 5.732, 5.5], [2.696, 5.732, 5.5], [1.003, 9.068, 6.25], [-6.213, 9.068, 6.25], [-5.088, 13.978, 15.752], [-6.794, 18.448, 16.023], [-0.546, 10.39, 15.984], [-2.52, 14.82, 15.904], [-4.266, 19.19, 16.345], [0.161, 15.744, 15.817], [-1.873, 19.972, 15.6], [2.75, 16.772, 15.583], [-7.18, 15.681, 15.913], [-0.308, 13.14, 15.889], [-2.782, 12.229, 16.265], [-4.622, 16.61, 15.816], [2.3, 13.982, 15.715], [-2.046, 17.407, 16.086], [-3.918, 21.856, 15.835], [0.466, 18.45, 15.77], [-6.148, 16.927, 18.281], [0.758, 14.306, 18.255], [-1.77, 13.436, 18.358], [-3.596, 17.784, 18.355], [3.255, 15.154, 18.179], [-1.062, 18.721, 18.234], [-8.68, 16.078, 18.301], [-4.364, 12.553, 18.327], [-6.516, 14.287, 18.198], [0.341, 11.652, 18.322], [-2.177, 10.744, 18.304], [-3.986, 15.159, 18.235], [-5.79, 19.584, 18.406], [-1.399, 16.053, 18.275], [-3.199, 20.496, 18.34], [1.118, 16.971, 18.19], [-5.49, 15.506, 20.64], [1.359, 12.853, 20.64], [-1.169, 11.968, 20.64], [-2.962, 16.39, 20.64], [-4.754, 20.812, 20.64], [-0.433, 17.274, 20.64], [-8.018, 14.621, 20.64], [-3.697, 11.084, 20.64], [-5.858, 12.853, 20.64], [-7.65, 17.274, 20.64], [-1.537, 9.315, 20.64], [-3.33, 13.737, 20.64], [-5.122, 18.159, 20.64], [-0.801, 14.621, 20.64], [-2.594, 19.043, 20.64], [1.727, 15.506, 20.64], [-4.91, 14.075, 22.948], [-6.702, 18.496, 22.948], [-0.589, 10.537, 22.948], [-2.382, 14.959, 22.948], [-4.174, 19.381, 22.948], [0.147, 15.843, 22.948], [-1.646, 20.265, 22.948], [2.675, 16.728, 22.948], [-7.07, 15.843, 22.948], [-0.221, 13.19, 22.948], [-2.75, 12.306, 22.948], [-4.542, 16.728, 22.948], [2.307, 14.075, 22.948], [-2.014, 17.612, 22.948], [-3.806, 22.034, 22.948], [0.515, 18.496, 22.948]]}, "structure_relaxed_by_DFT": {"cell_angstrom": [[5.792, 7.075, 0.0], [-8.641, 7.075, 0.0], [0.0, 0.0, 28.448]], "elements": ["Ta", "Ta", "Ta", "Ta", "Ta", "Ta", "N", "N", "Ta", "Ta", "Ta", "Ta", "Ta", "Ta", "N", "N", "N", "N", "Ta", "Ta", "Ta", "Ta", "Ta", "Ta", "N", "N", "Ta", "Ta", "Ta", "Ta", "Ta", "Ta", "N", "N", "N", "N", "Ta", "Ta", "Ta", "Ta", "Ta", "Ta", "N", "N", "Ta", "Ta", "Ta", "Ta", "Ta", "Ta", "N", "N", "N", "N", "Ta", "Ta", "Ta", "Ta", "Ta", "Ta", "N", "N", "Ta", "Ta", "Ta", "Ta", "Ta", "Ta", "N", "N", "N", "N", "Ti", "Ti", "Ti", "Ti", "Ti", "Ti", "Ti", "Ti", "Al", "Al", "Al", "Al", "Al", "Al", "Al", "Al", "Ti", "Ti", "Ti", "Ti", "Ti", "Ti", "Ti", "Ti", "Al", "Al", "Al", "Al", "Al", "Al", "Al", "Al", "Ti", "Ti", "Ti", "Ti", "Ti", "Ti", "Ti", "Ti", "Al", "Al", "Al", "Al", "Al", "Al", "Al", "Al", "Ti", "Ti", "Ti", "Ti", "Ti", "Ti", "Ti", "Ti", "Al", "Al", "Al", "Al", "Al", "Al", "Al", "Al"], "positions_angstrom": [[-3.515, 2.961, 13.6], [-4.988, 9.984, 13.427], [0.309, 7.663, 13.503], [-6.928, 7.586, 13.509], [-1.653, 5.329, 13.649], [-3.114, 12.359, 13.641], [-1.015, 12.585, 13.353], [0.494, 5.552, 13.452], [-0.81, 10.5, 13.227], [0.665, 3.397, 13.334], [-4.645, 5.719, 13.391], [2.675, 5.705, 13.198], [-1.206, 1.041, 13.312], [-2.659, 8.03, 13.25], [-1.442, 3.182, 13.367], [-2.915, 10.201, 13.443], [0.728, 9.308, 12.267], [-6.526, 9.236, 12.215], [-1.1, 12.709, 11.25], [0.359, 5.648, 11.299], [-1.611, 3.332, 11.241], [-3.05, 10.376, 11.242], [2.261, 8.056, 11.278], [-4.96, 7.985, 11.26], [4.361, 8.264, 11.141], [-2.85, 8.246, 11.128], [-2.654, 6.101, 10.921], [4.54, 6.115, 10.924], [-0.746, 8.489, 10.908], [0.656, 1.41, 10.897], [1.238, 10.834, 10.89], [2.624, 3.733, 10.865], [0.763, 7.28, 9.936], [-6.474, 7.276, 9.921], [-1.135, 4.931, 9.921], [-2.591, 11.997, 9.911], [-1.609, 1.317, 8.951], [-3.033, 8.392, 8.951], [-4.964, 6.033, 8.95], [2.253, 6.033, 8.95], [-1.102, 10.75, 8.95], [0.323, 3.676, 8.95], [1.012, 10.988, 8.749], [2.437, 3.913, 8.749], [1.205, 8.873, 8.577], [-6.012, 8.873, 8.577], [-2.651, 4.19, 8.512], [-4.076, 11.264, 8.512], [-7.961, 6.535, 8.568], [-0.744, 6.535, 8.568], [-0.984, 2.823, 5.509], [-2.408, 9.898, 5.509], [2.747, 7.588, 7.636], [-4.47, 7.588, 7.636], [-4.964, 4.109, 6.603], [2.252, 4.109, 6.603], [-1.09, 8.774, 6.528], [0.334, 1.699, 6.528], [-3.001, 6.408, 6.634], [4.216, 6.408, 6.634], [-8.105, 6.657, 6.272], [-0.888, 6.657, 6.272], [-2.051, 11.605, 6.443], [-0.627, 4.531, 6.443], [-5.987, 6.898, 6.319], [1.23, 6.898, 6.319], [-2.623, 2.221, 6.433], [-4.047, 9.295, 6.433], [-4.52, 5.732, 5.5], [2.696, 5.732, 5.5], [1.003, 9.068, 6.25], [-6.213, 9.068, 6.25], [-5.108, 13.949, 15.729], [-6.807, 18.425, 15.999], [-0.537, 10.36, 15.982], [-2.527, 14.794, 15.9], [-4.31, 19.126, 16.284], [0.173, 15.694, 15.802], [-1.903, 19.903, 15.523], [2.784, 16.758, 15.526], [-7.199, 15.631, 15.888], [-0.311, 13.096, 15.879], [-2.8, 12.204, 16.254], [-4.649, 16.552, 15.863], [2.293, 13.967, 15.694], [-2.052, 17.364, 16.065], [-3.915, 21.811, 15.836], [0.478, 18.433, 15.75], [-6.159, 16.905, 18.285], [0.77, 14.282, 18.244], [-1.776, 13.414, 18.35], [-3.587, 17.754, 18.347], [3.264, 15.129, 18.153], [-1.056, 18.703, 18.202], [-8.687, 16.068, 18.309], [-4.37, 12.547, 18.338], [-6.524, 14.27, 18.17], [0.34, 11.636, 18.293], [-2.176, 10.726, 18.276], [-3.987, 15.137, 18.223], [-5.792, 19.554, 18.372], [-1.391, 16.032, 18.238], [-3.207, 20.464, 18.274], [1.128, 16.964, 18.158], [-5.482, 15.477, 20.612], [1.366, 12.824, 20.612], [-1.162, 11.94, 20.612], [-2.954, 16.361, 20.612], [-4.747, 20.783, 20.612], [-0.426, 17.246, 20.612], [-8.011, 14.592, 20.612], [-3.69, 11.055, 20.612], [-5.85, 12.824, 20.612], [-7.643, 17.246, 20.612], [-1.53, 9.286, 20.612], [-3.322, 13.708, 20.612], [-5.115, 18.13, 20.612], [-0.794, 14.592, 20.612], [-2.586, 19.014, 20.612], [1.734, 15.477, 20.612], [-4.902, 14.046, 22.92], [-6.695, 18.468, 22.92], [-0.582, 10.509, 22.92], [-2.374, 14.93, 22.92], [-4.166, 19.352, 22.92], [0.154, 15.815, 22.92], [-1.638, 20.236, 22.92], [2.682, 16.699, 22.92], [-7.063, 15.815, 22.92], [-0.214, 13.162, 22.92], [-2.742, 12.277, 22.92], [-4.534, 16.699, 22.92], [2.314, 14.046, 22.92], [-2.006, 17.583, 22.92], [-3.799, 22.005, 22.92], [0.522, 18.468, 22.92]]}, "notes_on_the_results": {"warnings": ["By PET-MAD's energies of known phases, these two would react, by 0.11 eV an atom. This is their contact before any new phase has grown."]}, "run_times": ["search of a film's placings with PET-MAD (136 atoms): 123 s on 16 vCPUs (AMD EPYC).", "r²SCAN+rVV10 relaxation of a slab, 5 runs (64 to 136 atoms): 54 to 246 s each on 16 vCPUs (AMD EPYC)."]}